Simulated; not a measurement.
{"formula": "VRh6Ga", "space_group": "P4/mmm", "property": "electric field gradients and quadrupole couplings", "method": {"name": "r²SCAN", "program": "dft", "known_error": "In our tests on 74 crystals, 83 quadrupole couplings of various elements lay typically 10% from the measured ones, and within 25% four times in five, though small ones can be far off."}, "notes": ["The gradients are for atoms at rest. Vzz is the tensor's principal value of largest size. A coupling is the size of eQVzz/h, for the isotope's tabulated quadrupole moment Q (Stone, IAEA, INDC(NDS)-0833, 2021). A site's number counts its element's sites in the structure's order."], "caution": "Some of these results are doubtful; see the notes after them.", "structure": {"cell": {"a": 3.794, "c": 7.564}, "sites": [["V", "1a", 0, 0, 0], ["Rh", "1c", 0.5, 0.5, 0], ["Rh", "1d", 0.5, 0.5, 0.5], ["Rh", "4i", 0, 0.5, 0.2435], ["Ga", "1b", 0, 0, 0.5]], "relaxed_in": "r²SCAN", "starting_structure": "a calculated one from the Alexandria database"}, "values": {"sites": {"V": {"Vzz_1e21_V_per_m2": -0.2, "asymmetry": 0.0, "isotope": "51V", "quadrupole_coupling_size_MHz": 0.253, "highest_NQR_line_MHz": 0.054}, "Rh1": {"Vzz_1e21_V_per_m2": -5.38, "asymmetry": 0.0}, "Rh2": {"Vzz_1e21_V_per_m2": -3.06, "asymmetry": 0.0}, "Rh3": {"Vzz_1e21_V_per_m2": -3.22, "asymmetry": 0.34}, "Ga": {"Vzz_1e21_V_per_m2": 0.98, "asymmetry": 0.0, "Vzz_axis": "along c", "isotope": "69Ga", "quadrupole_coupling_size_MHz": 4.05, "highest_NQR_line_MHz": 2.03}}}, "ground_state": {"method": "r²SCAN", "program": "dft", "energy_above_hull_meV_per_atom": 9, "magnetic_order": "none"}, "notes_on_the_results": {"notes": ["By Löwdin's projections, Ga's p orbital along the axis of Vzz holds 0.79 electrons, and the two across it 0.76 each on average. These counts move charge from anions to cations, so they compare only between sites with like neighbours, and to about 0.03 electron. In our tests an imbalance of under 0.2 electron followed the gradient poorly.", "At V, Rh1, Rh2 and Rh3, a coarser mesh of k-points may change the gradient by up to a quarter, or by 0.04 × 10²¹ V/m² where it is small."]}, "run_times": {"this_property": ["r²SCAN single point with electric field gradients (8 atoms, 3,584 k-points): 17 s on 16 vCPUs (AMD EPYC).", "r²SCAN single point with electric field gradients (8 atoms, 1,690 k-points): 31 s on 4 vCPUs (AMD EPYC).", "r²SCAN single point (8 atoms, 810 k-points): 24 s on 4 vCPUs (AMD EPYC).", "Together these used 8.2 vCPU-minutes."]}}